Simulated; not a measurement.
{"formula": "ZnGeSe2", "space_group": "P3m1", "property": "effective masses", "method": {"name": "r²SCAN+rVV10 without spin–orbit coupling or phonons, as the bare bands' conductivity masses, averaged over each edge's carriers at 300 K", "program": "The DFT code and BoltzTraP2 26.3.1", "known_error": "In our tests against HSE06 with spin–orbit coupling, r²SCAN's mean masses were 8% off for the electrons of 12 semiconductors and 13% off for the holes of nine, which were mostly too light."}, "notes": ["A carrier's mass is the harmonic mean over directions.", "The distance to the next band is the least at one k-point, among the states within 0.1 eV of the edge.", "Coordinates of k are in the reciprocal axes of the conventional cell.", "The remaining notes are on the crystal's structure and ground state.", "The gap in r²SCAN+rVV10 is typically 20 to 30% too narrow, by our tests."], "structure": {"cell": {"a": 3.956, "c": 6.824}, "sites": [["Zn", "1a", 0, 0, 0], ["Ge", "1b", "1/3", "2/3", 0.4452], ["Se", "1a", 0, 0, 0.6378], ["Se", "1c", "2/3", "1/3", 0.1261]], "relaxed_in": "r²SCAN+rVV10", "starting_structure": "a calculated one from the Alexandria database"}, "values": {"electron_mass_mₑ": 0.29, "electron_masses_by_direction_mₑ": {"in the ab plane": 0.19, "along c": 4.2}, "electron_density_of_states_mass_mₑ": 0.53, "effective_density_of_conduction_states_at_300_K_per_cm3": 9.8e+18, "conduction_bottom_at": "Γ", "distance_to_the_next_conduction_band_eV": 1.25, "hole_mass_mₑ": 0.62, "hole_masses_by_direction_mₑ": {"in the ab plane": 0.6, "along c": 0.66}, "hole_density_of_states_mass_mₑ": 2.8, "effective_density_of_valence_states_at_300_K_per_cm3": 1.2e+20, "valence_top_at": "near k = (0.06, 0.06, 0.5)", "distance_to_the_next_valence_band_eV": 0.94}, "ground_state": {"method": "r²SCAN+rVV10", "program": "dft", "energy_above_hull_meV_per_atom": 82, "magnetic_order": "none"}, "run_times": {"this_property": ["r²SCAN+rVV10 single point with band energies, 5 runs (4 atoms, 144 k-points): from 9 s (bands at 76 k-points) to 17 s (bands at 320 k-points) on 4 vCPUs (AMD EPYC), summing to 67 s.", "BoltzTraP2, band interpolation and Boltzmann transport (4 atoms, 2 bands, 587 irreducible k-points): 9 s on 4 vCPUs (Intel Xeon).", "Together these used 5.1 vCPU-minutes."]}}